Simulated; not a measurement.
{"formula": "Li2CuHgCl6", "space_group": "P1", "property": "band gap", "method": {"name": "HSE06, without phonons or spin–orbit coupling, but for the values that name the coupling", "program": "dft", "known_error": "In our tests on 44 magnetic insulators of 3d metals, HSE06 missed the measured gap, mostly an edge of absorption, by 0.7 eV on average, and was usually too wide."}, "notes": ["Whether the gap is direct is judged in the zone of the magnetic cell, which is twice as large as the crystal's primitive cell and folds its bands.", "Excitations within a partly filled d shell can absorb light far below this gap.", "That is with the moments along c, and is only an estimate, since a magnet's band edges may be other states in the two methods.", "The remaining notes are on the crystal's structure and ground state.", "r²SCAN binds monovalent Cu in halides too weakly against divalent Cu and the metal, by 0.3 to 0.5 eV for each Cu atom in our tests against measurement. So it makes the real CuCl, CuBr and CuI unstable, and halides with less Cu too stable.", "r²SCAN can choose the wrong magnetic order, or give one to a crystal that really has none."], "caution": "The crystal's structure or ground state is in some doubt; see the notes after the results.", "values": {"band_gap_eV": 2.74, "gap_type": "indirect", "least_direct_gap_eV": 2.79, "band_gap_with_spin_orbit_eV": 2.72, "sizes_of_the_largest_moments_within_atomic_spheres_μB": {"Cu": 0.65}}, "structure": {"cell": {"a": 6.225, "b": 6.476, "c": 6.717, "alpha": 68.93, "beta": 65.59, "gamma": 66.12}, "sites": [["Li", "1a", 0, 0, 0], ["Li", "1a", 0.4128, 0.5778, 0.5247], ["Cu", "1a", 0.6524, 0.7178, 0.9475], ["Hg", "1a", 0.1452, 0.2393, 0.4155], ["Cl", "1a", 0.276, 0.6622, 0.1789], ["Cl", "1a", 0.3483, 0.1766, 0.6776], ["Cl", "1a", 0.6028, 0.9184, 0.1923], ["Cl", "1a", 0.6947, 0.4997, 0.7262], ["Cl", "1a", 0.8889, 0.2999, 0.2061], ["Cl", "1a", 1.01, 0.8147, 0.7251]], "relaxed_in": "r²SCAN", "starting_structure": "a calculated one from the Alexandria database"}, "ground_state": {"method": "r²SCAN", "program": "dft", "energy_above_hull_meV_per_atom": 41, "band_gap_eV": 1.21, "band_gap_with_spin_orbit_eV": 1.2, "magnetic_order": "antiferromagnetic"}, "notes_on_the_results": {"notes": ["The gap with spin–orbit coupling is HSE06's, less the 0.02 eV that the coupling takes from the gap in r²SCAN on this structure.", "The remaining notes are on the crystal's structure and ground state.", "The crystal's relaxation moved far from the starting structure."]}, "run_times": {"this_property": ["HSE06 single point with band energies (20 atoms, 18 k-points, bands at 8 k-points, spin-polarised): 2.8 min on 16 vCPUs (Intel Xeon)."]}}